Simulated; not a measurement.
{"series": "Cd in place of Ga at the dislocations of GaAs", "what_changes": "the dislocation", "about": "These values are gathered from the members' own records, and the series may have further members that aren't given here. A pair of members is compared in the methods that have both. The methods disagree on it if two put it in opposite orders, each by more than any stated margin, and it's otherwise too close to tell if one is within that margin. Signs are counted likewise. A percentage is null where the mean size is within the margin. Agreement between methods doesn't show that they're right.", "quantities": [{"quantity": "the binding energy at the best place found, with the Fermi level at mid-gap unless a note says otherwise, in eV (positive for attraction)", "methods_and_checks": ["Plane-wave PAW DFT, on periodic arrays of dislocations 1 to 4 nm apart. r²SCAN relaxed the structures, and the other methods are single points. This kind of calculation missed its small check against measurements. In Si, r²SCAN binds neutral O 44% and neutral B 90% more strongly than measured, and neutral Au 53% more weakly, though measurements average over sites. A weaker check of sites, mostly against images of nitride alloys, passed with 9 of 10: in eight cases in GaN, AlN and diamond (four from one experiment) r²SCAN puts the solute on the observed side of the core, as its size alone would, and in GaN it picks the dislocation that gathers more Al, but not the one that gathers more Mg. Binding energies in other hosts, and the charge levels, are unchecked."], "members": [{"member": "30° Shockley partial (As core)", "note": "Its charge is −1 at the core and −1 in the perfect crystal. Its record lists doubts.", "r²SCAN": 0.55, "HSE06": 0.57, "dielectric-dependent r²SCAN hybrid": 0.58}, {"member": "30° Shockley partial (Ga core)", "note": "Its charge is +1 at the core and −1 in the perfect crystal. Its record lists doubts."}, {"member": "90° Shockley partial (As core; double period)", "note": "Its charge is −1 at the core and −1 in the perfect crystal. Its record lists doubts."}, {"member": "90° Shockley partial (Ga core; double period)", "note": "Its charge is +1 at the core and −1 in the perfect crystal. Its record lists doubts.", "r²SCAN": 0.33, "HSE06": 0.42, "dielectric-dependent r²SCAN hybrid": 0.33}, {"member": "Frank partial of vacancy type (As core)", "note": "Its charge is +1 at the core and −1 in the perfect crystal. Its Fermi level is 58% of the way up the gap. Its record lists doubts.", "r²SCAN": 1.04, "HSE06": 1.07, "dielectric-dependent r²SCAN hybrid": 1.01}, {"member": "Frank partial of vacancy type (Ga core)", "note": "Its charge is −1 at the core and −1 in the perfect crystal. Its record lists doubts.", "r²SCAN": 0.69, "HSE06": 0.71, "dielectric-dependent r²SCAN hybrid": 0.72}, {"member": "Lomer edge dislocation (As core)", "note": "Its charge is −1 at the core and −1 in the perfect crystal. Its Fermi level is 47% of the way up the gap. In r²SCAN the clean cell would itself take up charge at that Fermi level, so the neutral line isn't the true reference there. Its record lists other doubts.", "r²SCAN": 1.3, "HSE06": 1.33, "dielectric-dependent r²SCAN hybrid": 1.35}, {"member": "Lomer edge dislocation (Ga core)", "note": "Its charge is −1 at the core and −1 in the perfect crystal. Its Fermi level is 47% of the way up the gap. In r²SCAN the clean cell would itself take up charge at that Fermi level, so the neutral line isn't the true reference there. Its record lists other doubts."}, {"member": "perfect screw dislocation (glide set)", "note": "Its charge is −1 at the core and −1 in the perfect crystal.", "r²SCAN": 0.5}, {"member": "perfect 60° dislocation (As core)", "note": "Its charge is −1 at the core and −1 in the perfect crystal. Its record lists doubts.", "r²SCAN": 0.76, "HSE06": 0.76, "dielectric-dependent r²SCAN hybrid": 0.79}, {"member": "perfect 60° dislocation (Ga core)", "note": "Its charge is −1 at the core and −1 in the perfect crystal. Its record lists doubts.", "r²SCAN": 0.69, "HSE06": 0.71, "dielectric-dependent r²SCAN hybrid": 0.71}]}]}